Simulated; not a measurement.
{"formula": "Ti2Pt2Ag", "space_group": "P4/mbm", "property": "electric field gradients and quadrupole couplings", "method": {"name": "r²SCAN", "program": "dft", "known_error": "These runs use the DFT code's usual PAW data, as the ground state did."}, "notes": ["The gradients are for atoms at rest. Vzz is the tensor's principal value of largest size. A coupling is the size of eQVzz/h, for the isotope's tabulated quadrupole moment Q (Stone, IAEA, INDC(NDS)-0833, 2021).", "Spin–orbit coupling is left out, which can move the gradients at and beside Pt. In our tests it moved some heavy elements' by next to nothing, and Bi's in Bi₂Se₃ by over half.", "We haven't compared a gradient at Pt with measurement, so the known error doesn't cover it.", "The gradients are those of the magnetic state, whose order, uneven filling of the orbitals or slight distortion can give a site a gradient or an asymmetry that the structure's symmetry forbids. Where it makes a site's atoms differ, the largest is given. An NQR line leaves out the hyperfine field of that order, which would split it."], "caution": "Some of these results are doubtful; see the notes after them.", "structure": {"cell": {"a": 7.597, "c": 2.854}, "sites": [["Ti", "4g", 0.1623, 0.6623, 0], ["Pt", "4h", 0.3662, 0.8662, 0.5], ["Ag", "2b", 0, 0, 0.5]], "relaxed_in": "r²SCAN", "starting_structure": "a guess, made by putting other elements into a known structure and scaling its cell"}, "values": {"sites": {"Ti": {"Vzz_1e21_V_per_m2": 4.27, "asymmetry": 0.85, "isotope": "49Ti", "quadrupole_coupling_size_MHz": 25.5, "highest_NQR_line_MHz": 5.04}, "Pt": {"Vzz_1e21_V_per_m2": -4.33, "asymmetry": 0.21, "Vzz_axis": "at right angles to c (towards a neighbouring Pt)"}, "Ag": {"Vzz_1e21_V_per_m2": 9.85, "asymmetry": 0.0}}}, "ground_state": {"method": "r²SCAN", "program": "dft", "energy_above_hull_meV_per_atom": 63, "magnetic_order": "ferromagnetic", "kind_of_order_is_decided_in_this_method": false}, "notes_on_the_results": {"notes": ["By Löwdin's projections in the DFT code, Pt's d orbitals hold 8.91 electrons, and dxy + dx²−y² − (dxz + dyz)/2 − dz² is +0.03, with z along the axis of Vzz. These counts move charge from anions to cations, so they compare only between sites with like neighbours, and to about 0.03 electron. A positive imbalance makes Vzz more positive, but uneven p orbitals, which aren't counted, often outweigh it.", "The gradient at Pt is what is left of large parts that cancel.", "At Ti and Ag, a coarser mesh of k-points may change the gradient by up to a quarter, or by 0.04 × 10²¹ V/m² where it is small.", "Where the asymmetry is near 1, Vzz's sign and axis say little.", "The remaining notes are on the crystal's structure and ground state.", "The crystal's relaxation moved far from the starting structure.", "The magnetic order is undecided, since the lowest states are too close to rank with confidence. DFT often gives a metal weak moments that the real one lacks, so this one's may not be real."]}, "run_times": {"this_property": ["r²SCAN single point with electric field gradients (10 atoms, 2,430 k-points, spin-polarised): 73 s on 16 vCPUs (Intel Xeon).", "r²SCAN single point with electric field gradients on a coarser k-mesh as a check (10 atoms, 1,100 k-points, spin-polarised): 5.5 min on 4 vCPUs (Intel Xeon).", "r²SCAN single point (10 atoms, 550 k-points, spin-polarised): 31 s on 16 vCPUs (AMD EPYC).", "Together these used 50 vCPU-minutes."]}}